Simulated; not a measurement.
{"film": "amorphous In–Ga–Zn oxide (In:Ga:Zn = 1:2:1)", "defect": "an added water molecule", "series": "Water molecules in amorphous In–Ga–Zn oxide (In:Ga:Zn = 1:2:1), from site to site", "method": "Plane-wave PAW DFT in our DFT code, at the one k-point (¼, ¼, ¼) and at the film's own fixed lattice. r²SCAN found the structures, with the middle of a smooth cutoff at 330 eV in the searches and then at 540 eV. HSE06, DD-PBE0 and HISS are single points at those structures, at 510 eV. DD-PBE0 has 1/ε∞ = 0.287 of exact exchange, by the film's calculated ε∞, and HISS is a double range-separated hybrid. An even number of electrons was relaxed without spin, and then tested for a lower magnetic state in r²SCAN, but not in the hybrids. \"HSE06, relaxed\" is no single point, but has each structure converged again in HSE06. At each charge DFT relaxed starting structures about the site. Where a first round of those gave a form of the wanted sort, with an even number of electrons, a learned potential proposed more. The lowest form of that sort was taken, which needn't be the lowest in the cell. Where hops were searched, it then settled, step by step, into any lower minimum that it reaches with its charge kept, either over less than 0.2 eV or, if that minimum is no hop away, by a way no higher than its lowest hop. The film wasn't annealed about it. Only the neutral molecule was searched, whole or split into two hydroxyls. For those, each H in turn was also tried on every O within 6 Å of the chosen one, so they needn't be neighbours. The first starts lay within about 3.5 Å of the chosen O, and were followed wherever they relaxed to. No dispersion correction was added, which would lower a molecule's energy in the film. Its turning and rattling are treated as harmonic vibrations, which is crude in a wide void. A formation energy counts from the free molecule at rest. The edges are from a 2×2×2 mesh through Γ. Electrons that spread over more than a quarter of the atoms are the band's, and give no value. Atoms' charges and spins, lengths and harmonic wavenumbers are r²SCAN's, the last with all but the defect's own atoms held. A free energy adds the ideal gases, those atoms' modes and an O₂'s spin states, less the chosen O's three modes for each O of the film that those atoms include or replace, and no other change in the film's vibrations or edges. To see whether the glass itself had relaxed, each of r²SCAN's forms was undone and relaxed, which can miss a gain. A form one hop away wasn't, and may include one. It's the end of a hop that was recorded, and others may end lower. In, Ga and Zn count as bonded to O, F or N within 2.65, 2.35 and 2.5 Å, and to Cl within 0.35 more. Two anions are bonded within 2.1 Å, or 2.3 with Cl. A metal's count of O leaves out an added O₂. Its bond to O is broken or made if it passes that length by 0.15 Å on both sides. Coordinates are in Å from the middle of the defect's anions, or from the O that has most of a lone hole, as are a form's distances to the chosen site and to other forms. The film's change leaves out any atom that is added or taken out, with its bonds.", "film's_making": "The film is modelled by 8 cubic, periodic and stoichiometric cells of 171 atoms, with no surface and no hydrogen of their own. A learned potential cooled each from a melt, at 10 K/ps from 1,900 to 700 K, at no pressure. r²SCAN relaxed the cells to zero pressure, though a cube keeps a shear stress of about 1 GPa, and aged them: it put a vacancy (neutral, and +2) or a proton at each O, or a hydride beside each metal atom, relaxed, undid that and relaxed again, and kept any form that was over 0.04 eV lower with no O–O or metal–metal bond. A wider search can still find lower ones. A sputtered or ALD film isn't made so, and its structure may differ.", "known_errors": "At 30 sites of ten such defects in three compositions, r²SCAN's search was repeated with up to twice the starts and other random shakes. Of their 55 forms, 51 kept their energy within 0.05 eV. The other four differed by 0.3 to 0.5 eV (20 to 35% of r²SCAN's mean gap), two each way, so a search can miss a lower form. In cells four times as large, relaxed again in r²SCAN at the lower cutoff and with no new search, 55 formation energies moved by 0.13 eV, and 39 levels by 0.12 (root mean squares; both about 9% of that gap). Those of charged added O, of two holes and of two trapped electrons moved by up to 0.5. At the same structures, 16 r²SCAN levels differed in VASP by 0.04 eV, and 47 formation energies by 0.08 (root mean squares; 3 and 6% of that gap).", "lab_check": "No energy or level of this defect in an amorphous film was compared with a measurement, so those and their trends with composition are unchecked. In crystals, the enthalpies of making Zn(OH)₂, GaOOH and In(OH)₃ from their metals' oxides and water vapour were compared with measured ones, at 298 K and with r²SCAN's harmonic modes. HSE06's were 20% off (0.14 eV for each H₂O; a root mean square), within our bar of 0.2 eV, DD-PBE0's 19%, HISS's 18% and r²SCAN's 6%. HSE06's changes between metals were off by 97% of the measured changes (0.2 eV), which misses our bar of 50%, mostly as it binds GaOOH's water too weakly. The other hybrids' were about as far off, and r²SCAN's by 25%.", "cell": {"atoms": "In18 Ga36 Zn18 O99", "side_Å": 12.86, "film's_density_g/cm³": 5.66}, "site": "cell 1, site 104, an O that was chosen beside its cell's widest void", "cell's_gap_eV": {"r²SCAN": 1.49, "HSE06": 2.67, "DD-PBE0": 3.74, "HISS": 3.58, "HSE06, relaxed": 2.74}, "charges": [{"charge": "0", "starting_structures": "179", "it_is": "two hydroxyls", "its_anions": [{"atom": "O", "its_metals_(and_how_many_O_each_has)": "Ga at 1.94 Å (4 O), Zn at 2.23 Å (5 O), In at 2.29 Å (6 O)", "Bader_charge_e": -1.28}, {"atom": "O", "its_metals_(and_how_many_O_each_has)": "Ga at 2.10 Å (6 O), Ga at 2.13 Å (5 O), Zn at 2.44 Å (5 O)", "Bader_charge_e": -1.28}], "hydrogen": [{"nearest_O_Å": 0.969, "next_O_Å": 2.53, "between_those_O_Å": 3.46, "nearest_O's_metals": "Ga at 2.10 Å (6 O), Ga at 2.13 Å (5 O), Zn at 2.44 Å (5 O)", "other_H_Å": 6.741, "Bader_charge_e": 0.58}, {"nearest_O_Å": 0.977, "next_O_Å": 2.29, "between_those_O_Å": 3.12, "nearest_O's_metals": "Ga at 1.94 Å (4 O), Zn at 2.23 Å (5 O), In at 2.29 Å (6 O)", "other_H_Å": 6.741, "Bader_charge_e": 0.61}], "from_the_chosen_site_Å": 1.52, "film's_change": {"furthest_move": "O by 0.72 Å", "move_over_0.5_Å": "1 O and 1 Zn", "bonds_broken": "1 Zn–O", "bonds_made": "2 Zn–O"}, "its_own_atoms'_wavenumbers_cm⁻¹": [3694, 3562, 981, 827, 702, 683, 436, 370, 336, 300, 278, 264], "formation_energy_eV": {"r²SCAN": -0.7, "HSE06": -0.31, "DD-PBE0": -0.31, "HISS": -0.24, "HSE06, relaxed": -0.31}, "to_add_for_a_free_energy_eV": {"against": "0.01 bar of H₂O", "100 °C": 0.84}, "lowest_form_of_the_other_sort": {"it_is": "a whole molecule", "its_anions": [{"atom": "O", "its_metals_(and_how_many_O_each_has)": "Ga at 2.27 Å (6 O)", "Bader_charge_e": -1.28}], "hydrogen": [{"nearest_O_Å": 0.969, "next_O_Å": 2.21, "between_those_O_Å": 2.89, "nearest_O's_metals": "Ga at 2.27 Å (6 O)", "other_H_Å": 1.553, "Bader_charge_e": 0.61}, {"nearest_O_Å": 1.02, "next_O_Å": 1.52, "between_those_O_Å": 2.54, "nearest_O's_metals": "Ga at 2.27 Å (6 O)", "other_H_Å": 1.553, "Bader_charge_e": 0.64}], "from_the_chosen_site_Å": 2.55, "film's_change": {"furthest_move": "O by 0.53 Å", "move_over_0.5_Å": "1 O"}, "atoms_within_3.5_Å_xyz": "O 0.00 0.00 0.00; H -0.75 0.55 0.28; H 0.80 0.55 0.31; Ga -0.95 -1.91 -0.78; O 1.98 1.45 0.64; O -0.65 -0.88 -2.44; O -2.54 -0.66 -0.64; O -0.89 -2.41 1.08; O -0.67 2.23 1.71; Ga 1.03 -0.27 -2.74; O 0.40 -0.34 3.07; Ga -2.14 0.23 -2.26; O 0.78 -2.87 -1.10; Zn 3.09 -0.13 1.07; Ga -0.93 0.98 3.01; O 2.64 -0.70 -1.88; In 0.96 -2.39 2.15; O 2.58 -2.01 0.88; O 1.09 1.58 -2.82; O -2.02 2.05 -1.87", "its_own_atoms'_wavenumbers_cm⁻¹": [3697, 2646, 1643, 966, 607, 590, 354, 201, 177], "formation_energy_eV": {"r²SCAN": -0.6, "HSE06": -0.26, "DD-PBE0": -0.28, "HISS": -0.32, "HSE06, relaxed": -0.26}, "to_add_for_a_free_energy_eV": {"against": "0.01 bar of H₂O", "100 °C": 0.81}}}], "two_hydroxyls_over_the_whole_molecule_eV": {"r²SCAN": -0.1, "HSE06": -0.04, "DD-PBE0": -0.03, "HISS": 0.08, "HSE06, relaxed": -0.04}, "note_on_the_runs": "A run of rough relaxations has up to four, with the time of all and the steps of the longest.", "run_times": ["rough r²SCAN relaxations of a search, in our DFT code, 48 runs (171 to 174 atoms): 81 to 3,003 s each on 4 vCPUs (AMD EPYC, Intel Xeon).", "relaxations with a learned potential, and not DFT (174 atoms): 8 s on one shared H100.", "r²SCAN relaxation and single point, in our DFT code, 2 runs (174 atoms): 173 to 514 s each on 8 vCPUs (AMD EPYC, Intel Xeon).", "single points in HSE06, DD-PBE0, HISS, with the search for lower states, in our DFT code, 2 runs (174 atoms): 937 to 987 s each on 16 vCPUs (Intel Xeon).", "HSE06 relaxation and single point, in our DFT code, 2 runs (174 atoms): 664 to 789 s each on 16 vCPUs (AMD EPYC, Intel Xeon).", "r²SCAN force constants by finite differences, in our DFT code, 3 runs (171 to 174 atoms): 418 to 619 s each on 8 vCPUs (AMD EPYC, Intel Xeon).", "the molecule H₂O in each method, with its modes, in our DFT code (3 atoms): 421 s on 8 vCPUs (Intel Xeon).", "rough r²SCAN relaxations of a search, in our DFT code (171 atoms): 63 s on 8 vCPUs (AMD EPYC).", "r²SCAN relaxation and single point, in our DFT code (171 atoms): 17 s on one H200.", "single points in HSE06, DD-PBE0, HISS, with the search for lower states, in our DFT code (171 atoms): 40 s on one H200.", "HSE06 relaxation and single point, in our DFT code (171 atoms): 20 s on one H200.", "single points in r²SCAN, HSE06, DD-PBE0, HISS, with the search for lower states, in our DFT code (171 atoms): 133 s on one H200.", "single points in HSE06, with the search for lower states, in our DFT code (171 atoms): 36 s on one H200."]}